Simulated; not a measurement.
{"formula": "Ba2Pt3AuBi4", "space_group": "P-4m2", "property": "electric field gradients and quadrupole couplings", "method": {"name": "r²SCAN+rVV10", "program": "dft", "known_error": "These runs use's own PAW data, which differ from the ground state's."}, "notes": ["Spin–orbit coupling is left out, which can move the gradients at and beside Pt, Au and Bi. In our tests it moved some heavy elements' by next to nothing, and Bi's in Bi₂Se₃ by over half."], "values": {"sites": {"Ba": {"Vzz_1e21_V_per_m2": -1.26, "asymmetry": 0.15, "isotope": "137Ba", "quadrupole_coupling_size_MHz": 7.19, "highest_NQR_line_MHz": 3.61}, "Pt1": {"Vzz_1e21_V_per_m2": -4.32, "asymmetry": 0.0}, "Pt2": {"Vzz_1e21_V_per_m2": -2.24, "asymmetry": 0.45}, "Au": {"Vzz_1e21_V_per_m2": -4.51, "asymmetry": 0.0, "isotope": "197Au", "quadrupole_coupling_size_MHz": 59.7, "highest_NQR_line_MHz": 29.8}, "Bi1": {"Vzz_1e21_V_per_m2": -28.9, "asymmetry": 0.0, "Vzz_axis": "along c", "isotope": "209Bi", "quadrupole_coupling_size_MHz": 295, "highest_NQR_line_MHz": 49.2}, "Bi2": {"Vzz_1e21_V_per_m2": -27.6, "asymmetry": 0.0, "Vzz_axis": "along c", "isotope": "209Bi", "quadrupole_coupling_size_MHz": 282, "highest_NQR_line_MHz": 47.0}, "Bi3": {"Vzz_1e21_V_per_m2": -5.7, "asymmetry": 0.43, "Vzz_axis": "at right angles to c", "isotope": "209Bi", "quadrupole_coupling_size_MHz": 58.1, "highest_NQR_line_MHz": 9.55}}}, "structure": {"cell": {"a": 4.944, "c": 10.852}, "sites": [["Ba", "2g", 0, 0.5, 0.2399], ["Pt", "1a", 0, 0, 0], ["Pt", "2g", 0, 0.5, 0.6196], ["Au", "1b", 0.5, 0.5, 0], ["Bi", "1c", 0.5, 0.5, 0.5], ["Bi", "1d", 0, 0, 0.5], ["Bi", "2g", 0, 0.5, 0.871]], "relaxed_in": "r²SCAN+rVV10", "starting_structure": "a calculated one from the Alexandria database"}, "ground_state": {"method": "r²SCAN+rVV10", "program": "dft", "energy_above_hull_meV_per_atom": 18, "magnetic_order": "none"}, "notes_on_the_results": {"notes": ["The gradients are for atoms at rest. Vzz is the tensor's principal value of largest size. A coupling is the size of eQVzz/h, for the isotope's tabulated quadrupole moment Q (Stone, IAEA, INDC(NDS)-0833, 2021, and for Bi arXiv:2503.19488). A site's number counts its element's sites in the structure's order.", "By Löwdin's projections in the DFT code, Bi1's p orbital along the axis of Vzz holds 1.18 electrons, and the two across it 1.02 each on average; Bi2's p orbital along the axis of Vzz holds 1.18 electrons, and the two across it 1.03 each on average; Bi3's p orbital along the axis of Vzz holds 1.14 electrons, and the two across it 1.14 each on average. These counts move charge from anions to cations, so they compare only between sites with like neighbours, and to about 0.03 electron. In our tests an imbalance of under 0.2 electron followed the gradient poorly.", "The gradient at Pt1 and Pt2 is what is left of large parts that cancel.", "The gradient at Au is less sure than the known error says. Those of linear gold(I) were 11 to 38% too small, and those of square-planar gold(III) up to 1.9 mm/s off, most of all where the measured one is near zero.", "At Ba, Pt1, Pt2 and Au, a coarser mesh of k-points may change the gradient by up to a quarter, or by 0.04 × 10²¹ V/m² where it is small.", "We haven't compared a gradient at Pt1 and Pt2 with measurement, so the known error doesn't cover it."]}, "run_times": {"this_property": ["r²SCAN+rVV10 single point with electric field gradients (10 atoms, 1,440 k-points): 1.7 min on 4 vCPUs (Intel Xeon).", "r²SCAN+rVV10 single point with electric field gradients on a coarser k-mesh as a check (10 atoms, 648 k-points): 93 s on 4 vCPUs (Intel Xeon).", "r²SCAN+rVV10 single point (10 atoms, 384 k-points): 58 s on 4 vCPUs (AMD EPYC).", "Together these used 17 vCPU-minutes."]}}